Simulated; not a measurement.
{"material": "Pb(001) on RuB₂(210) (ruthenium diboride structure)", "family": "metal films on borides", "design": {"metal": "Pb(001)", "substrate": "RuB2(210)"}, "interface": "Pb(001) on RuB₂(210) (ruthenium diboride structure)", "metal_structure": "fcc", "model": "A clean film on a clean face, at 0 K. It is strained to a common cell with at least six of its atoms to a layer, and never to a smaller one or a multiple of that, even where the two lattices match, so it usually meets the face at many different sites. The work of adhesion is the work to part them, or twice the metal's surface energy if that is less. The contact angle follows from it by the Young–Dupré equation.", "method": "r²SCAN+rVV10 with PAW at 450 eV, in the DFT code. The learned potential PET-MAD searched for the face's reconstruction and the film's placing, and DFT relaxed the lowest that it found, with the ceramic's lower half held and the film's outer layers rigid. There is no dipole correction. Each material's crystal and surface energy, and an insulator's band edges, were calculated once beforehand, and aren't among this design's timed runs.", "check_against_measurements": {"summary": "The work of adhesion was compared with published wetting, mostly read at second hand (Samsonov 1973, Passerone 2006 and 2007, and others). Nearly all is of liquid drops, whose works were divided by 0.78, the median ratio of the liquids' measured tensions to the calculated surface energies. On 18 pairs, changes were 1.21 J/m² off, against 1.36 for predicting none. All 18 were calculated to wet fully, though 13 were measured at over 90°, perhaps on oxidised faces. Each value is then twice the metal's surface energy, whatever the substrate. With one disputed pair, Cu on TiB₂, the method is no better than predicting no change. The height is unchecked. Those pairs are all on TiB₂, ZrB₂ and HfB₂, so the other borides are unchecked, as are films of Sb, Bi and compounds.", "properties": {"work of adhesion": {"bar": "missed, with an error in a change of 1.21 J/m² where at most 0.45 was allowed, and 55% of signs right where 80% were needed", "least_change_taken_as_resolved": "1.3 J/m²"}}}, "known_limit": "The work to part is the strained film's, while the metal's surface energy is the unstrained one. The contact angle, the cap on the work of adhesion and any interface energy therefore mix the two, and may be biased where the strain changes the film's area by over 5%, as it does in this cell. The size of that bias wasn't calculated.", "warnings": ["To fit the cell, the film is strained by over 7% in one direction, far more than a thick film would hold. The work to part is that strained film's, while the metal's surface energy, which sets the contact angle and caps the work of adhesion, is the unstrained one."], "caution": "Some of these results are doubtful; see the notes after them.", "work_of_adhesion_J_per_m2": 0.93, "work_to_part_J_per_m2": 1.66, "work_to_part_before_sides_relax_J_per_m2": 2.08, "work_to_part_by_PET_MAD_J_per_m2": 1.28, "given_back_as_sides_relax_J_per_m2": {"film": 0.33, "ceramic": 0.09}, "contact_angle_degrees": 0, "metal_surface_energy_J_per_m2": 0.47, "ceramic_surface_energy_mean_of_both_faces_J_per_m2": 2.87, "first_layer_above_highest_ceramic_atom_angstrom": 1.56, "first_layer_to_nearest_ceramic_atom": {"Pb–B": {"least_angstrom": 2.65, "mean_angstrom": 2.87, "film_atoms": 6, "film_atoms_near_the_least": 4, "near_means_within_angstrom": 0.35}, "Pb–Ru": {"least_angstrom": 2.75, "mean_angstrom": 2.9, "film_atoms": 6, "film_atoms_near_the_least": 6, "near_means_within_angstrom": 0.35}}, "in_the_top_angstrom_of_a_cell_of_the_bare_face": "4 B and 2 Ru", "area_angstrom2": 78.3, "film_principal_strains": [0.0749, -0.0109], "angle_as_laid_between_film_shortest_in_plane_bond_and_face_shortest_repeat_degrees": 25.7, "k_mesh": [4, 3, 1], "crystals": ["RuB₂ is indexed in Pmmn, with a = 2.862 Å, b = 4.634 Å, c = 4.035 Å, as DFT relaxed it. It started from the Crystallography Open Database's entry 1510818, which PET-MAD relaxed first."], "structure_relaxed_by_PET_MAD": {"cell_angstrom": [[0.0, -8.07, 0.0], [9.7, -4.035, 0.0], [0.0, 0.0, 28.112]], "elements": ["B", "B", "Ru", "Ru", "B", "B", "B", "B", "Ru", "Ru", "B", "B", "B", "B", "Ru", "Ru", "B", "B", "B", "B", "Ru", "Ru", "B", "B", "B", "B", "Ru", "Ru", "B", "B", "B", "B", "Ru", "Ru", "B", "B", "B", "B", "Ru", "Ru", "B", "B", "B", "B", "Ru", "Ru", "B", "B", "B", "B", "Ru", "Ru", "B", "B", "B", "B", "Ru", "Ru", "B", "B", "B", "B", "Ru", "Ru", "B", "B", "B", "B", "Ru", "Ru", "B", "B", "Pb", "Pb", "Pb", "Pb", "Pb", "Pb", "Pb", "Pb", "Pb", "Pb", "Pb", "Pb", "Pb", "Pb", "Pb", "Pb", "Pb", "Pb", "Pb", "Pb", "Pb", "Pb", "Pb", "Pb"], "positions_angstrom": [[1.713, -6.57, 5.5], [1.713, -2.535, 5.5], [0.924, -4.585, 5.869], [0.924, -0.55, 5.869], [0.07, -2.523, 5.984], [0.07, -6.558, 5.984], [4.366, -5.461, 6.213], [4.366, -9.496, 6.213], [3.464, -7.429, 6.396], [3.464, -3.394, 6.396], [2.662, -5.455, 6.495], [2.662, -1.42, 6.495], [6.955, -6.593, 6.889], [6.955, -10.628, 6.889], [6.075, -4.629, 7.104], [6.075, -8.664, 7.104], [5.254, -6.606, 7.191], [5.254, -2.571, 7.191], [9.6, -5.469, 7.428], [9.6, -9.504, 7.428], [8.696, -7.451, 7.597], [8.696, -11.486, 7.597], [7.873, -5.467, 7.948], [7.873, -9.502, 7.948], [2.563, -6.598, 8.132], [2.563, -2.563, 8.132], [1.707, -4.637, 8.489], [1.707, -8.672, 8.489], [0.822, -6.591, 8.654], [0.822, -2.556, 8.654], [5.193, -5.498, 8.816], [5.193, -9.532, 8.816], [4.325, -7.454, 9.084], [4.325, -3.419, 9.084], [3.458, -5.498, 9.351], [3.458, -1.463, 9.351], [7.829, -6.607, 9.499], [7.829, -10.642, 9.499], [6.982, -4.654, 9.829], [6.978, -8.691, 9.829], [6.092, -6.611, 10.038], [6.086, -2.577, 10.048], [0.757, -5.516, 10.188], [0.758, -1.481, 10.194], [9.578, -7.474, 10.378], [9.574, -11.511, 10.366], [8.723, -5.524, 10.745], [8.723, -9.558, 10.733], [3.403, -6.64, 10.88], [3.403, -2.602, 10.88], [2.567, -4.68, 11.216], [2.559, -8.707, 11.192], [1.672, -6.647, 11.386], [1.667, -2.602, 11.406], [6.055, -5.543, 11.631], [6.042, -9.573, 11.662], [5.161, -7.502, 11.786], [5.164, -3.477, 11.806], [4.333, -5.529, 11.932], [4.332, -9.561, 11.95], [8.658, -6.689, 12.338], [8.647, -10.723, 12.3], [7.806, -4.716, 12.584], [7.804, -8.771, 12.572], [6.943, -6.715, 12.664], [6.929, -10.745, 12.65], [1.516, -5.571, 12.831], [1.589, -1.545, 12.905], [0.713, -7.549, 13.034], [0.735, -3.531, 13.068], [9.627, -5.572, 13.339], [9.59, -9.608, 13.332], [8.895, -12.067, 15.444], [7.101, -8.863, 15.37], [5.906, -13.474, 14.845], [13.171, -15.205, 14.25], [13.056, -11.893, 14.177], [10.133, -15.538, 15.831], [7.648, -14.465, 17.676], [6.049, -11.102, 17.563], [4.489, -7.805, 17.392], [12.8, -16.733, 17.485], [11.178, -13.224, 17.747], [9.438, -9.873, 17.818], [8.646, -12.185, 20.135], [7.03, -8.823, 20.135], [5.413, -13.53, 20.135], [13.497, -14.202, 20.135], [11.88, -10.84, 20.135], [10.263, -15.547, 20.135], [7.838, -14.539, 22.612], [6.222, -11.176, 22.612], [4.605, -7.814, 22.612], [12.688, -16.556, 22.612], [11.072, -13.194, 22.612], [9.455, -9.832, 22.612]]}, "structure_relaxed_by_DFT": {"cell_angstrom": [[0.0, -8.07, 0.0], [9.7, -4.035, 0.0], [0.0, 0.0, 28.112]], "elements": ["B", "B", "Ru", "Ru", "B", "B", "B", "B", "Ru", "Ru", "B", "B", "B", "B", "Ru", "Ru", "B", "B", "B", "B", "Ru", "Ru", "B", "B", "B", "B", "Ru", "Ru", "B", "B", "B", "B", "Ru", "Ru", "B", "B", "B", "B", "Ru", "Ru", "B", "B", "B", "B", "Ru", "Ru", "B", "B", "B", "B", "Ru", "Ru", "B", "B", "B", "B", "Ru", "Ru", "B", "B", "B", "B", "Ru", "Ru", "B", "B", "B", "B", "Ru", "Ru", "B", "B", "Pb", "Pb", "Pb", "Pb", "Pb", "Pb", "Pb", "Pb", "Pb", "Pb", "Pb", "Pb", "Pb", "Pb", "Pb", "Pb", "Pb", "Pb", "Pb", "Pb", "Pb", "Pb", "Pb", "Pb"], "positions_angstrom": [[1.713, -6.57, 5.5], [1.713, -2.535, 5.5], [0.924, -4.585, 5.869], [0.924, -0.55, 5.869], [0.07, -2.523, 5.984], [0.07, -6.558, 5.984], [4.366, -5.461, 6.213], [4.366, -9.496, 6.213], [3.464, -7.429, 6.396], [3.464, -3.394, 6.396], [2.662, -5.455, 6.495], [2.662, -1.42, 6.495], [6.955, -6.593, 6.889], [6.955, -10.628, 6.889], [6.075, -4.629, 7.104], [6.075, -8.664, 7.104], [5.254, -6.606, 7.191], [5.254, -2.571, 7.191], [9.6, -5.469, 7.428], [9.6, -9.504, 7.428], [8.696, -7.451, 7.597], [8.696, -11.486, 7.597], [7.873, -5.467, 7.948], [7.873, -9.502, 7.948], [2.563, -6.598, 8.132], [2.563, -2.563, 8.132], [1.707, -4.637, 8.489], [1.707, -8.672, 8.489], [0.822, -6.591, 8.654], [0.822, -2.556, 8.654], [5.193, -5.498, 8.816], [5.193, -9.532, 8.816], [4.325, -7.454, 9.084], [4.325, -3.419, 9.084], [3.458, -5.498, 9.351], [3.458, -1.463, 9.351], [7.829, -6.607, 9.499], [7.829, -10.642, 9.499], [6.98, -4.643, 9.806], [6.973, -8.68, 9.806], [6.094, -6.6, 10.035], [6.09, -2.564, 10.043], [0.774, -5.512, 10.193], [0.77, -1.482, 10.192], [9.581, -7.473, 10.39], [9.583, -11.506, 10.392], [8.73, -5.521, 10.73], [8.733, -9.55, 10.721], [3.424, -6.627, 10.878], [3.433, -2.585, 10.885], [2.587, -4.663, 11.23], [2.57, -8.692, 11.17], [1.693, -6.628, 11.388], [1.692, -2.592, 11.392], [6.073, -5.517, 11.637], [6.048, -9.536, 11.666], [5.179, -7.466, 11.796], [5.195, -3.446, 11.805], [4.35, -5.5, 11.955], [4.338, -9.536, 12.019], [8.662, -6.662, 12.34], [8.677, -10.691, 12.31], [7.855, -4.68, 12.534], [7.864, -8.738, 12.529], [6.949, -6.666, 12.71], [6.956, -10.691, 12.663], [1.577, -5.554, 12.884], [1.621, -1.519, 12.908], [0.754, -7.517, 13.039], [0.756, -3.503, 13.04], [9.648, -5.551, 13.366], [9.629, -9.588, 13.392], [8.926, -12.002, 15.396], [7.077, -8.889, 15.282], [5.946, -13.476, 14.815], [13.219, -15.204, 14.263], [13.09, -11.866, 14.199], [10.123, -15.437, 15.764], [7.618, -14.459, 17.596], [6.084, -11.2, 17.5], [4.509, -7.794, 17.461], [12.758, -16.732, 17.484], [11.089, -13.105, 17.729], [9.401, -9.791, 17.748], [8.66, -12.176, 20.033], [7.043, -8.814, 20.033], [5.426, -13.521, 20.033], [13.51, -14.194, 20.033], [11.893, -10.831, 20.033], [10.277, -15.539, 20.033], [7.852, -14.53, 22.51], [6.235, -11.168, 22.51], [4.618, -7.805, 22.51], [12.702, -16.547, 22.51], [11.085, -13.185, 22.51], [9.468, -9.823, 22.51]]}, "work_of_adhesion_is_capped": "The calculated work to part is larger than the metal's own work of cohesion, so the work of adhesion is the latter. The work to part is the interface's, and a margin of under about 0.1 J/m² doesn't settle which would break first.", "notes_on_the_results": {"warnings": ["The first layer's atoms have moved sideways against one another by 0.7 Å in rms, so that layer has turned or rearranged under the rest of the film, and the results are for that structure. In PET-MAD this placing takes 1.28 J/m² to part, against a median of 1.21 for all 16."]}, "run_times": ["search of a film's placings with PET-MAD (96 atoms): 79 s on 16 vCPUs (AMD EPYC).", "r²SCAN+rVV10 relaxation of a slab, 5 runs (24 to 96 atoms): 35 to 725 s each on 16 vCPUs (AMD EPYC, Intel Xeon)."]}